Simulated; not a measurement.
{"series": "A molecule breaks one of a surface atom's bonds (the etchant: CH₃F; the proton's relay: none; the surface: amorphous SiO₂ with 4.1 OH per nm²; the site: 1; the atom's end groups at first: F; the kind of bond: one to the solid; the earlier steps' gas: HF)", "what_changes": "the number of earlier steps on that atom", "about": "These values are gathered from the members' own records, and the series may have further members that aren't given here. A pair of members is compared in the methods that have both. The methods disagree on it if two put it in opposite orders, each by more than any stated margin, and it's otherwise too close to tell if one is within that margin. Signs are counted likewise. A percentage is null where the mean size is within the margin. Agreement between methods doesn't show that they're right.", "quantities": [{"quantity": "the barrier from the lowest earlier minimum on the surface to the saddle, in eV", "methods_and_checks": ["Plane-wave PAW DFT on slabs in VASP 6.6.1, with no zero-point terms. A learned potential proposed the structures, r²SCAN+rVV10 converged them, and any other method is a single point on those. Where 17 saddles from the same search were set against experiments, mostly for small molecules on silicon and metals, r²SCAN+rVV10's energy from the gas was off by 0.38 eV on average (70% of their mean size), and too low in 16. Against seven measured activation energies of eliminations from silanes, halodisilanes and germanes in the gas, r²SCAN+rVV10 with zero-point terms was off by 0.18 eV on average (8%), and missed our mark on the changes between like reactions (0.28 eV off, or about 100% of their mean size). On those molecules ωB97M-V (7%) and CCSD(T) (5%) met our marks. The highest step of one atom's removal didn't predict the measured activation energies of eight whole etches of Si and SiO₂, and missed our mark. Three of those, all by halogens or their atoms, had a stage for which no path to a stable product was found, and the other five were off by 0.8 eV on average (about 80%). These checks, and any counts of repeated searches, are from calculations in our DFT code, another code. The quickest 26 of 28 steps that were searched afresh in both codes had the same sort of outcome, though in one a search found only a part of the path. Their r²SCAN+rVV10 barriers and other energies differed by a mean 0.018 eV (under 2%), and by at most 0.05 eV but for two reaction energies (0.13 and 0.28 eV), whose searches probably found different products. The other 2 weren't compared. RPBE has no dispersion term, so can put a state that dispersion binds, as it does a large adsorbed molecule, far too high. The methods' agreement is therefore also counted without it. A value “on a cluster” is a hybrid's on the slab, corrected to the named method on a cluster that is cut from it, and so isn't independent of that hybrid's."], "members": [{"member": "0, (*O)₃SiF, bond to *O (a back bond)", "note": "Its own record lists a doubt. It counts from a form of the surface 0.25 eV below the prepared one.", "r²SCAN+rVV10": 2.51, "CCSD(T) on a cluster": 2.8, "HSE06-D3(BJ)": 2.76, "rev-vdW-DF2": 2.36, "RPBE": 2.64, "ωB97M-V on a cluster": 2.66}, {"member": "1, (*O)₂SiF₂, bond to *O (a back bond)", "note": "Its own record lists a doubt.", "r²SCAN+rVV10": 2.3, "CCSD(T) on a cluster": 2.61, "HSE06-D3(BJ)": 2.56, "rev-vdW-DF2": 2.2, "RPBE": 2.57, "ωB97M-V on a cluster": 2.47}, {"member": "2, (*O)SiF₃, bond to *O (a back bond)", "note": "Its own record lists a doubt.", "r²SCAN+rVV10": 2.19, "CCSD(T) on a cluster": 2.46, "HSE06-D3(BJ)": 2.39, "rev-vdW-DF2": 2.08, "RPBE": 2.31, "ωB97M-V on a cluster": 2.3}], "agreement": {"margin": 0.03, "all methods but CCSD(T) on a cluster and RPBE and ωB97M-V on a cluster": {"on_each_member's_sign": {"agree": 3, "disagree": 0}, "on_each_pair's_order": {"agree": 3, "disagree": 0}}, "all methods": {"on_each_member's_sign": {"agree": 3, "disagree": 0}, "on_each_pair's_order": {"agree": 3, "disagree": 0}}, "HSE06-D3(BJ) against r²SCAN+rVV10": {"on_each_member's_sign": {"agree": 3, "disagree": 0}, "on_each_pair's_order": {"agree": 3, "disagree": 0}, "mean_difference": 0.237, "mean_absolute_difference_as_percent_of_the_mean_size": 10.1, "mean_absolute_difference_in_changes_between_members_as_percent_of_their_mean_size": 18.8}, "rev-vdW-DF2 against r²SCAN+rVV10": {"on_each_member's_sign": {"agree": 3, "disagree": 0}, "on_each_pair's_order": {"agree": 3, "disagree": 0}, "mean_difference": -0.12, "mean_absolute_difference_as_percent_of_the_mean_size": 5.1, "mean_absolute_difference_in_changes_between_members_as_percent_of_their_mean_size": 15.6}, "CCSD(T) on a cluster against r²SCAN+rVV10": {"on_each_member's_sign": {"agree": 3, "disagree": 0}, "on_each_pair's_order": {"agree": 3, "disagree": 0}, "mean_difference": 0.29, "mean_absolute_difference_as_percent_of_the_mean_size": 12.4, "mean_absolute_difference_in_changes_between_members_as_percent_of_their_mean_size": 12.5}, "RPBE against r²SCAN+rVV10": {"on_each_member's_sign": {"agree": 3, "disagree": 0}, "on_each_pair's_order": {"agree": 3, "disagree": 0}, "mean_difference": 0.173, "mean_absolute_difference_as_percent_of_the_mean_size": 7.4, "mean_absolute_difference_in_changes_between_members_as_percent_of_their_mean_size": 46.9}, "ωB97M-V on a cluster against r²SCAN+rVV10": {"on_each_member's_sign": {"agree": 3, "disagree": 0}, "on_each_pair's_order": {"agree": 3, "disagree": 0}, "mean_difference": 0.143, "mean_absolute_difference_as_percent_of_the_mean_size": 6.1, "mean_absolute_difference_in_changes_between_members_as_percent_of_their_mean_size": 18.8}}}, {"quantity": "the largest rise on the whole way from the reactants to the products, any desorption included, in eV", "methods_and_checks": ["Plane-wave PAW DFT on slabs in VASP 6.6.1, with no zero-point terms. A learned potential proposed the structures, r²SCAN+rVV10 converged them, and any other method is a single point on those. Where 17 saddles from the same search were set against experiments, mostly for small molecules on silicon and metals, r²SCAN+rVV10's energy from the gas was off by 0.38 eV on average (70% of their mean size), and too low in 16. Against seven measured activation energies of eliminations from silanes, halodisilanes and germanes in the gas, r²SCAN+rVV10 with zero-point terms was off by 0.18 eV on average (8%), and missed our mark on the changes between like reactions (0.28 eV off, or about 100% of their mean size). On those molecules ωB97M-V (7%) and CCSD(T) (5%) met our marks. The highest step of one atom's removal didn't predict the measured activation energies of eight whole etches of Si and SiO₂, and missed our mark. Three of those, all by halogens or their atoms, had a stage for which no path to a stable product was found, and the other five were off by 0.8 eV on average (about 80%). These checks, and any counts of repeated searches, are from calculations in our DFT code, another code. The quickest 26 of 28 steps that were searched afresh in both codes had the same sort of outcome, though in one a search found only a part of the path. Their r²SCAN+rVV10 barriers and other energies differed by a mean 0.018 eV (under 2%), and by at most 0.05 eV but for two reaction energies (0.13 and 0.28 eV), whose searches probably found different products. The other 2 weren't compared. RPBE has no dispersion term, so can put a state that dispersion binds, as it does a large adsorbed molecule, far too high. The methods' agreement is therefore also counted without it. A value “on a cluster” is a hybrid's on the slab, corrected to the named method on a cluster that is cut from it, and so isn't independent of that hybrid's."], "members": [{"member": "0, (*O)₃SiF, bond to *O (a back bond)", "note": "Its own record lists a doubt. It counts from a form of the surface 0.25 eV below the prepared one.", "r²SCAN+rVV10": 2.51, "CCSD(T) on a cluster": 2.8, "HSE06-D3(BJ)": 2.76, "rev-vdW-DF2": 2.36, "RPBE": 2.78, "ωB97M-V on a cluster": 2.66}, {"member": "1, (*O)₂SiF₂, bond to *O (a back bond)", "note": "Its own record lists a doubt.", "r²SCAN+rVV10": 2.3, "CCSD(T) on a cluster": 2.61, "HSE06-D3(BJ)": 2.56, "rev-vdW-DF2": 2.2, "RPBE": 2.63, "ωB97M-V on a cluster": 2.47}, {"member": "2, (*O)SiF₃, bond to *O (a back bond)", "note": "Its own record lists a doubt.", "r²SCAN+rVV10": 2.19, "CCSD(T) on a cluster": 2.46, "HSE06-D3(BJ)": 2.39, "rev-vdW-DF2": 2.08, "RPBE": 2.42, "ωB97M-V on a cluster": 2.3}], "agreement": {"margin": 0.03, "all methods but CCSD(T) on a cluster and RPBE and ωB97M-V on a cluster": {"on_each_member's_sign": {"agree": 3, "disagree": 0}, "on_each_pair's_order": {"agree": 3, "disagree": 0}}, "all methods": {"on_each_member's_sign": {"agree": 3, "disagree": 0}, "on_each_pair's_order": {"agree": 3, "disagree": 0}}, "HSE06-D3(BJ) against r²SCAN+rVV10": {"on_each_member's_sign": {"agree": 3, "disagree": 0}, "on_each_pair's_order": {"agree": 3, "disagree": 0}, "mean_difference": 0.237, "mean_absolute_difference_as_percent_of_the_mean_size": 10.1, "mean_absolute_difference_in_changes_between_members_as_percent_of_their_mean_size": 18.8}, "rev-vdW-DF2 against r²SCAN+rVV10": {"on_each_member's_sign": {"agree": 3, "disagree": 0}, "on_each_pair's_order": {"agree": 3, "disagree": 0}, "mean_difference": -0.12, "mean_absolute_difference_as_percent_of_the_mean_size": 5.1, "mean_absolute_difference_in_changes_between_members_as_percent_of_their_mean_size": 15.6}, "CCSD(T) on a cluster against r²SCAN+rVV10": {"on_each_member's_sign": {"agree": 3, "disagree": 0}, "on_each_pair's_order": {"agree": 3, "disagree": 0}, "mean_difference": 0.29, "mean_absolute_difference_as_percent_of_the_mean_size": 12.4, "mean_absolute_difference_in_changes_between_members_as_percent_of_their_mean_size": 12.5}, "RPBE against r²SCAN+rVV10": {"on_each_member's_sign": {"agree": 3, "disagree": 0}, "on_each_pair's_order": {"agree": 3, "disagree": 0}, "mean_difference": 0.277, "mean_absolute_difference_as_percent_of_the_mean_size": 11.9, "mean_absolute_difference_in_changes_between_members_as_percent_of_their_mean_size": 31.3}, "ωB97M-V on a cluster against r²SCAN+rVV10": {"on_each_member's_sign": {"agree": 3, "disagree": 0}, "on_each_pair's_order": {"agree": 3, "disagree": 0}, "mean_difference": 0.143, "mean_absolute_difference_as_percent_of_the_mean_size": 6.1, "mean_absolute_difference_in_changes_between_members_as_percent_of_their_mean_size": 18.8}}}, {"quantity": "the saddle's energy from the gas, in eV", "methods_and_checks": ["Plane-wave PAW DFT on slabs in VASP 6.6.1, with no zero-point terms. A learned potential proposed the structures, r²SCAN+rVV10 converged them, and any other method is a single point on those. Where 17 saddles from the same search were set against experiments, mostly for small molecules on silicon and metals, r²SCAN+rVV10's energy from the gas was off by 0.38 eV on average (70% of their mean size), and too low in 16. Against seven measured activation energies of eliminations from silanes, halodisilanes and germanes in the gas, r²SCAN+rVV10 with zero-point terms was off by 0.18 eV on average (8%), and missed our mark on the changes between like reactions (0.28 eV off, or about 100% of their mean size). On those molecules ωB97M-V (7%) and CCSD(T) (5%) met our marks. The highest step of one atom's removal didn't predict the measured activation energies of eight whole etches of Si and SiO₂, and missed our mark. Three of those, all by halogens or their atoms, had a stage for which no path to a stable product was found, and the other five were off by 0.8 eV on average (about 80%). These checks, and any counts of repeated searches, are from calculations in our DFT code, another code. The quickest 26 of 28 steps that were searched afresh in both codes had the same sort of outcome, though in one a search found only a part of the path. Their r²SCAN+rVV10 barriers and other energies differed by a mean 0.018 eV (under 2%), and by at most 0.05 eV but for two reaction energies (0.13 and 0.28 eV), whose searches probably found different products. The other 2 weren't compared. RPBE has no dispersion term, so can put a state that dispersion binds, as it does a large adsorbed molecule, far too high. The methods' agreement is therefore also counted without it. A value “on a cluster” is a hybrid's on the slab, corrected to the named method on a cluster that is cut from it, and so isn't independent of that hybrid's."], "members": [{"member": "0, (*O)₃SiF, bond to *O (a back bond)", "note": "Its own record lists a doubt. It counts from a form of the surface 0.25 eV below the prepared one.", "r²SCAN+rVV10": 2.08, "CCSD(T) on a cluster": 2.44, "HSE06-D3(BJ)": 2.4, "rev-vdW-DF2": 2.0, "RPBE": 2.78, "ωB97M-V on a cluster": 2.29}, {"member": "1, (*O)₂SiF₂, bond to *O (a back bond)", "note": "Its own record lists a doubt.", "r²SCAN+rVV10": 1.89, "CCSD(T) on a cluster": 2.25, "HSE06-D3(BJ)": 2.2, "rev-vdW-DF2": 1.85, "RPBE": 2.63, "ωB97M-V on a cluster": 2.1}, {"member": "2, (*O)SiF₃, bond to *O (a back bond)", "note": "Its own record lists a doubt.", "r²SCAN+rVV10": 1.79, "CCSD(T) on a cluster": 2.12, "HSE06-D3(BJ)": 2.06, "rev-vdW-DF2": 1.75, "RPBE": 2.42, "ωB97M-V on a cluster": 1.95}], "agreement": {"margin": 0.03, "all methods but CCSD(T) on a cluster and RPBE and ωB97M-V on a cluster": {"on_each_member's_sign": {"agree": 3, "disagree": 0}, "on_each_pair's_order": {"agree": 3, "disagree": 0}}, "all methods": {"on_each_member's_sign": {"agree": 3, "disagree": 0}, "on_each_pair's_order": {"agree": 3, "disagree": 0}}, "HSE06-D3(BJ) against r²SCAN+rVV10": {"on_each_member's_sign": {"agree": 3, "disagree": 0}, "on_each_pair's_order": {"agree": 3, "disagree": 0}, "mean_difference": 0.3, "mean_absolute_difference_as_percent_of_the_mean_size": 15.6, "mean_absolute_difference_in_changes_between_members_as_percent_of_their_mean_size": 17.2}, "rev-vdW-DF2 against r²SCAN+rVV10": {"on_each_member's_sign": {"agree": 3, "disagree": 0}, "on_each_pair's_order": {"agree": 3, "disagree": 0}, "mean_difference": -0.0533, "mean_absolute_difference_as_percent_of_the_mean_size": 2.8, "mean_absolute_difference_in_changes_between_members_as_percent_of_their_mean_size": 13.8}, "CCSD(T) on a cluster against r²SCAN+rVV10": {"on_each_member's_sign": {"agree": 3, "disagree": 0}, "on_each_pair's_order": {"agree": 3, "disagree": 0}, "mean_difference": 0.35, "mean_absolute_difference_as_percent_of_the_mean_size": 18.2, "mean_absolute_difference_in_changes_between_members_as_percent_of_their_mean_size": 10.3}, "RPBE against r²SCAN+rVV10": {"on_each_member's_sign": {"agree": 3, "disagree": 0}, "on_each_pair's_order": {"agree": 3, "disagree": 0}, "mean_difference": 0.69, "mean_absolute_difference_as_percent_of_the_mean_size": 35.9, "mean_absolute_difference_in_changes_between_members_as_percent_of_their_mean_size": 37.9}, "ωB97M-V on a cluster against r²SCAN+rVV10": {"on_each_member's_sign": {"agree": 3, "disagree": 0}, "on_each_pair's_order": {"agree": 3, "disagree": 0}, "mean_difference": 0.193, "mean_absolute_difference_as_percent_of_the_mean_size": 10.1, "mean_absolute_difference_in_changes_between_members_as_percent_of_their_mean_size": 17.2}}}, {"quantity": "the adsorption energy, in eV", "methods_and_checks": ["Plane-wave PAW DFT on slabs in VASP 6.6.1, with no zero-point terms. A learned potential proposed the structures, r²SCAN+rVV10 converged them, and any other method is a single point on those. Where 17 saddles from the same search were set against experiments, mostly for small molecules on silicon and metals, r²SCAN+rVV10's energy from the gas was off by 0.38 eV on average (70% of their mean size), and too low in 16. Against seven measured activation energies of eliminations from silanes, halodisilanes and germanes in the gas, r²SCAN+rVV10 with zero-point terms was off by 0.18 eV on average (8%), and missed our mark on the changes between like reactions (0.28 eV off, or about 100% of their mean size). On those molecules ωB97M-V (7%) and CCSD(T) (5%) met our marks. The highest step of one atom's removal didn't predict the measured activation energies of eight whole etches of Si and SiO₂, and missed our mark. Three of those, all by halogens or their atoms, had a stage for which no path to a stable product was found, and the other five were off by 0.8 eV on average (about 80%). These checks, and any counts of repeated searches, are from calculations in our DFT code, another code. The quickest 26 of 28 steps that were searched afresh in both codes had the same sort of outcome, though in one a search found only a part of the path. Their r²SCAN+rVV10 barriers and other energies differed by a mean 0.018 eV (under 2%), and by at most 0.05 eV but for two reaction energies (0.13 and 0.28 eV), whose searches probably found different products. The other 2 weren't compared. RPBE has no dispersion term, so can put a state that dispersion binds, as it does a large adsorbed molecule, far too high. The methods' agreement is therefore also counted without it. A value “on a cluster” is a hybrid's on the slab, corrected to the named method on a cluster that is cut from it, and so isn't independent of that hybrid's."], "members": [{"member": "0, (*O)₃SiF, bond to *O (a back bond)", "note": "Its own record lists a doubt. It counts from a form of the surface 0.25 eV below the prepared one.", "r²SCAN+rVV10": -0.42, "CCSD(T) on a cluster": -0.37, "HSE06-D3(BJ)": -0.36, "rev-vdW-DF2": -0.36, "RPBE": 0.15, "ωB97M-V on a cluster": -0.37}, {"member": "1, (*O)₂SiF₂, bond to *O (a back bond)", "note": "Its own record lists a doubt.", "r²SCAN+rVV10": -0.42, "CCSD(T) on a cluster": -0.36, "HSE06-D3(BJ)": -0.36, "rev-vdW-DF2": -0.35, "RPBE": 0.06, "ωB97M-V on a cluster": -0.37}, {"member": "2, (*O)SiF₃, bond to *O (a back bond)", "note": "Its own record lists a doubt.", "r²SCAN+rVV10": -0.41, "CCSD(T) on a cluster": -0.34, "HSE06-D3(BJ)": -0.33, "rev-vdW-DF2": -0.33, "RPBE": 0.1, "ωB97M-V on a cluster": -0.36}], "agreement": {"margin": 0.03, "all methods but CCSD(T) on a cluster and RPBE and ωB97M-V on a cluster": {"on_each_member's_sign": {"agree": 3, "disagree": 0}, "on_each_pair's_order": {"agree": 0, "disagree": 0, "too_close_to_tell": 3}}, "all methods": {"on_each_member's_sign": {"agree": 0, "disagree": 3}, "on_each_pair's_order": {"agree": 0, "disagree": 0, "too_close_to_tell": 3}}, "HSE06-D3(BJ) against r²SCAN+rVV10": {"on_each_member's_sign": {"agree": 3, "disagree": 0}, "on_each_pair's_order": {"agree": 0, "disagree": 0, "too_close_to_tell": 3}, "mean_difference": 0.0667, "mean_absolute_difference_as_percent_of_the_mean_size": 16.0, "mean_absolute_difference_in_changes_between_members_as_percent_of_their_mean_size": null}, "rev-vdW-DF2 against r²SCAN+rVV10": {"on_each_member's_sign": {"agree": 3, "disagree": 0}, "on_each_pair's_order": {"agree": 0, "disagree": 0, "too_close_to_tell": 3}, "mean_difference": 0.07, "mean_absolute_difference_as_percent_of_the_mean_size": 16.8, "mean_absolute_difference_in_changes_between_members_as_percent_of_their_mean_size": null}, "CCSD(T) on a cluster against r²SCAN+rVV10": {"on_each_member's_sign": {"agree": 3, "disagree": 0}, "on_each_pair's_order": {"agree": 0, "disagree": 0, "too_close_to_tell": 3}, "mean_difference": 0.06, "mean_absolute_difference_as_percent_of_the_mean_size": 14.4, "mean_absolute_difference_in_changes_between_members_as_percent_of_their_mean_size": null}, "RPBE against r²SCAN+rVV10": {"on_each_member's_sign": {"agree": 0, "disagree": 3}, "on_each_pair's_order": {"agree": 0, "disagree": 0, "too_close_to_tell": 3}, "mean_difference": 0.52, "mean_absolute_difference_as_percent_of_the_mean_size": 124.8, "mean_absolute_difference_in_changes_between_members_as_percent_of_their_mean_size": null}, "ωB97M-V on a cluster against r²SCAN+rVV10": {"on_each_member's_sign": {"agree": 3, "disagree": 0}, "on_each_pair's_order": {"agree": 0, "disagree": 0, "too_close_to_tell": 3}, "mean_difference": 0.05, "mean_absolute_difference_as_percent_of_the_mean_size": 12.0, "mean_absolute_difference_in_changes_between_members_as_percent_of_their_mean_size": null}}}, {"quantity": "the reaction energy, in eV", "methods_and_checks": ["Plane-wave PAW DFT on slabs in VASP 6.6.1, with no zero-point terms. A learned potential proposed the structures, r²SCAN+rVV10 converged them, and any other method is a single point on those. Where 17 saddles from the same search were set against experiments, mostly for small molecules on silicon and metals, r²SCAN+rVV10's energy from the gas was off by 0.38 eV on average (70% of their mean size), and too low in 16. Against seven measured activation energies of eliminations from silanes, halodisilanes and germanes in the gas, r²SCAN+rVV10 with zero-point terms was off by 0.18 eV on average (8%), and missed our mark on the changes between like reactions (0.28 eV off, or about 100% of their mean size). On those molecules ωB97M-V (7%) and CCSD(T) (5%) met our marks. The highest step of one atom's removal didn't predict the measured activation energies of eight whole etches of Si and SiO₂, and missed our mark. Three of those, all by halogens or their atoms, had a stage for which no path to a stable product was found, and the other five were off by 0.8 eV on average (about 80%). These checks, and any counts of repeated searches, are from calculations in our DFT code, another code. The quickest 26 of 28 steps that were searched afresh in both codes had the same sort of outcome, though in one a search found only a part of the path. Their r²SCAN+rVV10 barriers and other energies differed by a mean 0.018 eV (under 2%), and by at most 0.05 eV but for two reaction energies (0.13 and 0.28 eV), whose searches probably found different products. The other 2 weren't compared. RPBE has no dispersion term, so can put a state that dispersion binds, as it does a large adsorbed molecule, far too high. The methods' agreement is therefore also counted without it. A value “on a cluster” is a hybrid's on the slab, corrected to the named method on a cluster that is cut from it, and so isn't independent of that hybrid's."], "members": [{"member": "0, (*O)₃SiF, bond to *O (a back bond)", "note": "Its own record lists a doubt. It counts from a form of the surface 0.25 eV below the prepared one.", "r²SCAN+rVV10": -1.45, "CCSD(T) on a cluster": -1.46, "HSE06-D3(BJ)": -1.44, "rev-vdW-DF2": -1.41, "RPBE": -1.11, "ωB97M-V on a cluster": -1.42}, {"member": "1, (*O)₂SiF₂, bond to *O (a back bond)", "note": "Its own record lists a doubt. It's to the lowest product found, which is at another bond or site than the path. The path's own is -0.49 eV in r²SCAN+rVV10.", "r²SCAN+rVV10": -0.65, "HSE06-D3(BJ)": -0.59, "rev-vdW-DF2": -0.61, "RPBE": -0.12}, {"member": "2, (*O)SiF₃, bond to *O (a back bond)", "note": "Its own record lists a doubt. It's to the lowest product found. The path's own is +0.12 eV in r²SCAN+rVV10.", "r²SCAN+rVV10": -0.08, "HSE06-D3(BJ)": -0.07, "rev-vdW-DF2": -0.15, "RPBE": -0.27}], "agreement": {"margin": 0.03, "all methods but CCSD(T) on a cluster and RPBE and ωB97M-V on a cluster": {"on_each_member's_sign": {"agree": 3, "disagree": 0}, "on_each_pair's_order": {"agree": 3, "disagree": 0}}, "all methods": {"on_each_member's_sign": {"agree": 3, "disagree": 0}, "on_each_pair's_order": {"agree": 2, "disagree": 1}}, "HSE06-D3(BJ) against r²SCAN+rVV10": {"on_each_member's_sign": {"agree": 3, "disagree": 0}, "on_each_pair's_order": {"agree": 3, "disagree": 0}, "mean_difference": 0.0267, "mean_absolute_difference_as_percent_of_the_mean_size": 3.7, "mean_absolute_difference_in_changes_between_members_as_percent_of_their_mean_size": 3.6}, "rev-vdW-DF2 against r²SCAN+rVV10": {"on_each_member's_sign": {"agree": 3, "disagree": 0}, "on_each_pair's_order": {"agree": 3, "disagree": 0}, "mean_difference": 0.00333, "mean_absolute_difference_as_percent_of_the_mean_size": 6.9, "mean_absolute_difference_in_changes_between_members_as_percent_of_their_mean_size": 8.0}, "RPBE against r²SCAN+rVV10": {"on_each_member's_sign": {"agree": 3, "disagree": 0}, "on_each_pair's_order": {"agree": 2, "disagree": 1}, "mean_difference": 0.227, "mean_absolute_difference_as_percent_of_the_mean_size": 48.6, "mean_absolute_difference_in_changes_between_members_as_percent_of_their_mean_size": 52.6}}}]}